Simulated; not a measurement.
{"subject": "2H-MoS₂ with Ru on 4.17% of the Mo sites (7.7×10²⁰ cm⁻³)", "series": ["Dopants on 4.17% of the Mo sites of 2H-MoS₂ (7.7×10²⁰ cm⁻³)", "Ru on Mo in 2H-MoS₂"], "host": {"name": "2H-MoS₂", "space_group": "P6_3/mmc", "conventional_vectors_ang": {"a": [3.173, 0.0, 0.0], "b": [-1.587, 2.748, 0.0], "c": [0.0, 0.0, 12.436]}, "about": "Its lattice was relaxed beforehand in our DFT code, with r²SCAN+rVV10. It's the bulk layered crystal, and not a monolayer. Where the cell has several layers, only one holds a dopant.", "conduction_edge_at": "0.53 of the way from Γ to K", "valence_edge_at": "Γ"}, "cell": {"about": "One neutral dopant in a periodic cell with the undoped lattice, so the dopants form an ordered array, all of them substitutional, with no pairs, clusters or compensating defects. It doesn't show whether so much can be dissolved, or how much of it would be active in a real sample. In particular, one neutral dopant can't form a negative DX centre by taking another's electron.", "formula": "Mo23S48Ru", "nearest_dopants_apart_ang": 11.0, "vectors_ang": [[0.0, 10.992, 0.0], [-9.52, 5.496, 0.0], [0.0, 0.0, 12.436]]}, "structure": {"method": "r²SCAN+rVV10 in VASP 6.6.1 (our patched build), on a k-mesh of 3×3×3, through Γ, with our own optimiser. PBEsol first relaxed 6 starts with no symmetry in a cell of 72 atoms: the dopant on its site, with its neighbours moved out or in, with a bond broken in either of two ways, and shaken. r²SCAN+rVV10 then relaxed the lowest few there, each with the symmetry that it nearly had, and the best once more with no symmetry and a bond stretched. A form with less symmetry is taken only if it's lower by about 0.03 eV. In r²SCAN+rVV10, a dopant whose valence differs from the replaced atom's began with a moment, and unless one is given lost it, or was lower without it. A hybrid's own relaxation, which wasn't run, might trap a carrier that this leaves free.", "known_error": "The search can miss a lower form for a dopant with two or more spare electrons. ", "site": "Mo site, beside 6 S", "point_group": "mm2", "keeps_the_site's_symmetry": false, "dopant's_move_ang": 0.26, "bonds_ang": ["S 2.314", "S 2.314", "S 2.401", "S 2.401", "S 2.401", "S 2.401"], "the_replaced_atom's_bonds_ang": ["S 2.405", "S 2.405", "S 2.405", "S 2.405", "S 2.405", "S 2.405"], "atoms_near_the_dopant_ang": ["Ru 0.000 0.000 0.000", "S -1.452 -0.838 1.595", "S -1.452 -0.838 -1.595", "S 0.282 1.864 1.487", "S 0.282 1.864 -1.487", "S 1.755 -0.687 1.487", "S 1.755 -0.687 -1.487", "Mo -1.389 -2.625 0.000", "Mo -2.968 0.109 0.000", "Mo -1.329 2.857 0.000", "Mo 1.809 -2.579 0.000", "Mo 3.486 0.197 0.000", "Mo 1.914 2.920 0.000", "S 0.232 -3.521 1.552", "S 0.232 -3.521 -1.552", "S -2.934 1.961 1.552", "S -2.934 1.961 -1.552"], "other_forms": [{"energy_over_it_eV": 0.23, "site": "Mo site, beside 6 S", "point_group": "-6m2", "keeps_the_site's_symmetry": true, "dopant's_move_ang": 0.0, "bonds_ang": ["S 2.376", "S 2.376", "S 2.376", "S 2.376", "S 2.376", "S 2.376"], "moment_bohr_magnetons": 1.99}], "notes": ["Another site or form lies close, and the other methods might prefer it."]}, "lattice_strain": {"method": "r²SCAN+rVV10 in VASP 6.6.1 (our patched build): the doped cell's stress, less the undoped cell's and corrected for the plane waves' cutoff and the forces left on its atoms, over the host's stiffness. This is the strain that would free the cell, to first order, averaged over the dopant's orientations. It includes the free carriers' own effect. The bands below are at the undoped lattice, and the gap's further change is the undoped host's under this strain, in r²SCAN+rVV10.", "known_error": "Against measured lattices, for 17 dopants in Si, Ge, diamond, GaAs, GaSb and two oxides, the median error in the strain over the dopants' density was 0.25 Å³, or 9%, with every sign right, which passed our check. In those oxides, Nb's in SrTiO₃ was 1% too large, and Sn's in In₂O₃ 37% too small. It has no layered host.", "mean_linear_strain_percent": 0.02, "by_axis_percent": {"across c": 0.087, "along c": -0.114}, "linear_strain_over_the_dopants'_density_ang3": 0.26, "gap's_further_change_eV": -0.008}, "bands": {"method": "Each method is a self-consistent run in VASP 6.6.1 (our patched build) on the structure above, with a Gaussian smearing of 0.08 eV and no spin–orbit coupling. Our own script unfolds its orbitals by projecting them on the host's Bloch states. A doped cell's band edge is where most of the weight of the host's edge state has gone, so the dopant's own states may lie in the gap beyond it. Where the dopant splits degenerate states, an edge or valley is the mean of those that fold onto one k-point of the cell. Changes are from the same cell with no dopant, and an edge's own shift is against the mean potential at the cores of the host's atoms beyond the dopant's neighbours. A share on an atom is that of the weight within all the atoms' spheres. Carriers count as free where over half of their orbital (or 35%, if that gives a whole number of them) lies on the host's few states nearest the edge, or nearly all on its nearest dozen, and the edge itself holds some. Two filled orbitals that share one such state evenly count as one. The plane waves reach 430 eV, with the PAW files Mo_sv, Ru_sv and S_GW. Levels are from the doped cell's valence edge, and their ranges are over the k-points that were run. The dopant's own are the states with over a quarter of their weight on it, within the energies that were looked at. For these levels, an edge that isn't well defined is taken as the undoped cell's, aligned by the potential at the cores, or, in a cell with no free carriers or partly filled band, as its lowest empty level, if that is higher.", "known_error": "Which of a dopant's carriers are bound, and its own levels, weren't checked against measurements, and one dopant in a cell can't be a mixture of charge states. Mo on 6.25% of In₂O₃'s In sites has no free electrons here in HSE06, though measured Mo-doped films have 2 to 5×10²⁰ cm⁻³. In our tests on F in ZnO and Al in Si, a cutoff of 620 eV with finer grids moved the meta-GGAs' change of gap, Fermi level and mass by at most 1%. For Al in 54 atoms of Si, a finer k-mesh moved HSE06's by 3%, 1% and under 1%. The array's shape matters. For 147 dopants in two shapes of cell, scaled to one concentration, r²SCAN's change of gap differed by a median of 0.012 eV (28% of it), and for one in ten by over 0.04 eV, or more than its own size. ", "HSE06, a screened hybrid": {"k_mesh": "2×2×2, shifted off Γ", "spin": "It was run without spin.", "outcome": "It gives no free carriers.", "undoped_gap_eV": 1.489, "conduction_edge": {"shift_eV": 0.05, "weight_kept_percent": 74, "on_the_dopant_percent": 0.8, "split_between": [{"shift_eV": -0.169, "weight_percent": 15}, {"shift_eV": 0.031, "weight_percent": 62}, {"shift_eV": 0.13, "weight_percent": 10}]}, "valence_edge": {"note": "It isn't well defined, since the dopant spreads its weight over levels that lie well apart.", "split_between": [{"shift_eV": -0.154, "weight_percent": 60}, {"shift_eV": 0.108, "weight_percent": 36}]}, "gap_between_the_cell's_filled_and_empty_bands_at_the_k_points_run_eV": 0.949, "next_valleys": [{"band": "conduction", "at": "K", "from_the_edge_when_undoped_eV": 0.001, "change_eV": -0.057}], "conduction_band_at_the_level_that_one_electron_for_each_dopant_would_reach": {"slope_over_the_undoped_band's": 0.87, "at_each_pair_of_k_points": [0.98, 0.78], "with_only_the_seven_nearest_put_down_to_the_array": 0.84, "with_the_array's_own_slowing": 0.78, "weight_kept_percent": 80, "on_the_dopant_percent": 2.5, "mostly_in_its_shell": "d", "on_the_replaced_atom_when_undoped_percent": 2.9}, "impurity_bands_in_the_gap": [{"mean_eV": 0.16, "range_eV": [0.1, 0.21], "filled_percent": 100, "on_the_dopant_percent": 16, "on_its_neighbours_percent": 12, "can_hold_electrons": 2}, {"mean_eV": 1.35, "range_eV": [1.16, 1.41], "filled_percent": 0, "on_the_dopant_percent": 24, "on_its_neighbours_percent": 13, "can_hold_electrons": 2}], "energies_looked_at_eV": [-1.3, 2.6]}, "r²SCAN, a meta-GGA": {"k_mesh": "5×5×5, through Γ", "spin": "It was run without spin.", "outcome": "It gives no free carriers.", "undoped_gap_eV": 1.03, "conduction_edge": {"shift_eV": -0.004, "weight_kept_percent": 79, "on_the_dopant_percent": 2.4, "split_between": [{"shift_eV": -0.165, "weight_percent": 13}, {"shift_eV": 0.022, "weight_percent": 64}, {"shift_eV": 0.143, "weight_percent": 8}]}, "valence_edge": {"note": "It isn't well defined, since the dopant spreads its weight over levels that lie well apart.", "split_between": [{"shift_eV": -0.108, "weight_percent": 74}, {"shift_eV": 0.168, "weight_percent": 21}]}, "gap_between_the_cell's_filled_and_empty_bands_at_the_k_points_run_eV": 0.4, "next_valleys": [{"band": "conduction", "at": "K", "from_the_edge_when_undoped_eV": 0.065, "change_eV": -0.024}], "impurity_bands_in_the_gap": [{"mean_eV": 0.26, "range_eV": [0.17, 0.33], "filled_percent": 100, "on_the_dopant_percent": 22, "on_its_neighbours_percent": 12, "can_hold_electrons": 2}, {"mean_eV": 0.89, "range_eV": [0.73, 0.97], "filled_percent": 0, "on_the_dopant_percent": 25, "on_its_neighbours_percent": 13, "can_hold_electrons": 2}], "dopant's_own_levels": [{"shell": "d", "lies": "in the conduction band", "mean_eV": 1.14, "range_eV": [0.88, 1.32], "filled_percent": 0, "on_the_dopant_percent": 32}], "energies_looked_at_eV": [-1.3, 2.0]}, "TASK, a meta-GGA made for band gaps": {"k_mesh": "5×5×5, through Γ", "spin": "It was run without spin.", "outcome": "It gives no free carriers.", "undoped_gap_eV": 1.226, "conduction_edge": {"shift_eV": 0.029, "weight_kept_percent": 75, "on_the_dopant_percent": 1.0, "split_between": [{"shift_eV": -0.25, "weight_percent": 10}, {"shift_eV": 0.017, "weight_percent": 65}]}, "valence_edge": {"note": "It isn't well defined, since the dopant spreads its weight over levels that lie well apart.", "split_between": [{"shift_eV": -0.104, "weight_percent": 78}, {"shift_eV": 0.199, "weight_percent": 18}]}, "gap_between_the_cell's_filled_and_empty_bands_at_the_k_points_run_eV": 0.461, "next_valleys": [{"band": "conduction", "at": "K", "from_the_edge_when_undoped_eV": -0.071, "change_eV": -0.1}], "impurity_bands_in_the_gap": [{"mean_eV": 0.3, "range_eV": [0.2, 0.36], "filled_percent": 100, "on_the_dopant_percent": 23, "on_its_neighbours_percent": 12, "can_hold_electrons": 2}, {"mean_eV": 1.06, "range_eV": [0.82, 1.24], "filled_percent": 0, "on_the_dopant_percent": 23, "on_its_neighbours_percent": 14, "can_hold_electrons": 4}], "dopant's_own_levels": [{"shell": "d", "lies": "in the conduction band", "mean_eV": 1.26, "range_eV": [0.97, 1.44], "filled_percent": 0, "on_the_dopant_percent": 34}], "energies_looked_at_eV": [-1.3, 2.1], "notes": ["In this method the undoped conduction band has another state 0.07 eV further into the gap than the edge that is followed, and so a narrower gap than is given."]}, "LAK, a meta-GGA made for gaps and bonding": {"k_mesh": "5×5×5, through Γ", "spin": "It was run without spin.", "outcome": "It gives no free carriers.", "undoped_gap_eV": 1.08, "conduction_edge": {"shift_eV": -0.007, "weight_kept_percent": 77, "on_the_dopant_percent": 2.3, "split_between": [{"shift_eV": -0.174, "weight_percent": 12}, {"shift_eV": 0.02, "weight_percent": 63}, {"shift_eV": 0.125, "weight_percent": 9}]}, "valence_edge": {"note": "It isn't well defined, since the dopant spreads its weight over levels that lie well apart.", "split_between": [{"shift_eV": -0.12, "weight_percent": 70}, {"shift_eV": 0.142, "weight_percent": 25}]}, "gap_between_the_cell's_filled_and_empty_bands_at_the_k_points_run_eV": 0.476, "next_valleys": [{"band": "conduction", "at": "K", "from_the_edge_when_undoped_eV": 0.04, "change_eV": -0.022}], "impurity_bands_in_the_gap": [{"mean_eV": 0.22, "range_eV": [0.14, 0.28], "filled_percent": 100, "on_the_dopant_percent": 21, "on_its_neighbours_percent": 12, "can_hold_electrons": 2}, {"mean_eV": 0.91, "range_eV": [0.76, 0.99], "filled_percent": 0, "on_the_dopant_percent": 25, "on_its_neighbours_percent": 13, "can_hold_electrons": 2}], "dopant's_own_levels": [{"shell": "d", "lies": "in the conduction band", "mean_eV": 1.21, "range_eV": [0.91, 1.39], "filled_percent": 0, "on_the_dopant_percent": 33}], "energies_looked_at_eV": [-1.3, 2.0]}, "agreement": "The methods agree on the number of free carriers."}, "run_times": ["PBEsol relaxation of a doped cell in VASP, 6 runs (72 atoms): 553 to 2,762 s each on 16 vCPUs (AMD EPYC).", "r²SCAN+rVV10 relaxation of a doped cell in VASP, 5 runs (72 atoms): 1,441 to 5,686 s each on 32 vCPUs (AMD EPYC).", "r²SCAN bands of the doped cell in VASP (72 atoms): 2,511 s on 32 vCPUs (AMD EPYC).", "r²SCAN+rVV10 stress of the doped cell in VASP (72 atoms): 5,226 s on 32 vCPUs (AMD EPYC).", "r²SCAN+rVV10 stress of the undoped cell in VASP (72 atoms): 3,371 s on 32 vCPUs (AMD EPYC).", "r²SCAN bands of the undoped cell in VASP (72 atoms): 1,466 s on 32 vCPUs (AMD EPYC).", "TASK bands of the doped cell in VASP (72 atoms): 1,846 s on 32 vCPUs (AMD EPYC).", "TASK bands of the undoped cell in VASP (72 atoms): 1,360 s on 32 vCPUs (AMD EPYC).", "LAK bands of the doped cell in VASP (72 atoms): 2,344 s on 32 vCPUs (AMD EPYC).", "LAK bands of the undoped cell in VASP (72 atoms): 1,058 s on 32 vCPUs (Intel Xeon).", "HSE06 bands of the doped cell in VASP (72 atoms): 12,128 s on 32 vCPUs (AMD EPYC).", "HSE06 bands of the undoped cell in VASP (72 atoms): 10,938 s on 32 vCPUs (AMD EPYC)."]}